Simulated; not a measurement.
{"formula": "CsGe3TaO9", "space_group": "P-6c2", "property": "electric field gradients and quadrupole couplings", "method": {"name": "r²SCAN", "program": "dft", "known_error": "In our tests on 74 crystals, 83 quadrupole couplings of various elements lay typically 10% from the measured ones, and within 25% four times in five, though small ones can be far off."}, "notes": ["The gradients are for atoms at rest. Vzz is the tensor's principal value of largest size. A coupling is the size of eQVzz/h, for the isotope's tabulated quadrupole moment Q (Stone, IAEA, INDC(NDS)-0833, 2021). A site's number counts its element's sites in the structure's order.", "Spin–orbit coupling is left out, which can move the gradients at and beside Ta. In our tests it moved some heavy elements' by next to nothing, and Bi's in Bi₂Se₃ by over half.", "The remaining notes are on the crystal's structure and ground state.", "In a wide-gap oxide of Ti, V, Nb, Ta, Mo or W, the gap in r²SCAN is typically 0 to 15% below the measured edge of absorption, by our tests."], "structure": {"cell": {"a": 7.182, "c": 10.179}, "sites": [["Cs", "2a", 0, 0, 0], ["Ge", "6k", 0.4611, 0.0458, 0.25], ["Ta", "2c", "1/3", "2/3", 0], ["O", "6k", 0.406, 0.2596, 0.25], ["O", "12l", 0.1051, 0.4447, 0.111]], "relaxed_in": "r²SCAN", "starting_structure": "a guess, made by putting other elements into another crystal's structure, and relaxing or resizing it with learned potentials"}, "values": {"sites": {"Cs": {"Vzz_1e21_V_per_m2": 8.82, "asymmetry": 0.0, "isotope": "133Cs", "quadrupole_coupling_size_MHz": 0.732, "highest_NQR_line_MHz": 0.157}, "Ge": {"Vzz_1e21_V_per_m2": 5.51, "asymmetry": 0.24, "isotope": "73Ge", "quadrupole_coupling_size_MHz": 26.1, "highest_NQR_line_MHz": 4.33}, "Ta": {"Vzz_1e21_V_per_m2": -8.23, "asymmetry": 0.0, "isotope": "181Ta", "quadrupole_coupling_size_MHz": 631, "highest_NQR_line_MHz": 135}, "O1": {"Vzz_1e21_V_per_m2": 11.8, "asymmetry": 0.57, "Vzz_axis": "at right angles to c", "isotope": "17O", "quadrupole_coupling_size_MHz": 7.32, "highest_NQR_line_MHz": 2.08}, "O2": {"Vzz_1e21_V_per_m2": 9.69, "asymmetry": 0.21, "Vzz_axis": "towards a neighbouring Ge", "isotope": "17O", "quadrupole_coupling_size_MHz": 6.0, "highest_NQR_line_MHz": 1.78}}}, "ground_state": {"method": "r²SCAN", "program": "dft", "energy_above_hull_meV_per_atom": 0, "magnetic_order": "none"}, "notes_on_the_results": {"notes": ["By Löwdin's projections, O1's p orbital along the axis of Vzz holds 1.49 electrons, and the two across it 1.79 each on average; O2's p orbital along the axis of Vzz holds 1.53 electrons, and the two across it 1.75 each on average. These counts move charge from anions to cations, so they compare only between sites with like neighbours, and to about 0.03 electron. In our tests such counts followed large changes of a gradient, but not always those of about 10%."]}, "run_times": {"this_property": ["r²SCAN single point with electric field gradients (28 atoms, 108 k-points): 39 s on 4 vCPUs (Intel Xeon).", "r²SCAN single point (28 atoms, 108 k-points): 78 s on 4 vCPUs (Intel Xeon).", "Together these used 7.8 vCPU-minutes."]}}